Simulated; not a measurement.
{"fragment": "H2O", "formula": "H2O", "covered_by": "N(CH3)2*, 5 in the cell, or 4.5 a nm²", "face": "Mo(110)", "about": "Part of a network of reactions for the thermal atomic layer deposition of Mo on itself. The slab was cut from the crystal at rev-vdW-DF2's lattice (a = 3.149 Å), and is 6.7 Å thick, with its lowest 50% of atoms held. In rev-vdW-DF2's tests of this slab with Cl, CO and an adatom, a finer k-mesh than the energies' moved an energy of adsorption by up to 0.03 eV (1.5%), a wider cell (where the site was the same) by 0.02 eV (0.8%), and more held layers by 0.02 eV (0.9%), where the percentages are of those energies' mean size. ", "method": "Plane-wave PAW DFT in our DFT code. rev-vdW-DF2 made the structures and vibrations, from starts that learned potentials proposed, and r²SCAN+rVV10, optB88-vdW and RPBE are single points on those structures. optB88-vdW is close kin to rev-vdW-DF2, so their agreement shows little. RPBE has no dispersion, so it binds large fragments too weakly, to the slab and to each other. A star marks what is adsorbed. Energies are electronic, with no zero-point energy unless they say so. PET-MAD ran with D3 dispersion. The slab is Mo64, with its lowest 32 atoms held, in a cell of 1.12 nm² by 25 Å, with a dipole correction. Its k-mesh is 2×2 shifted for structures and 3×3 for energies, which are extrapolated from a Gaussian smearing of 0.2 eV. Each energy had a search for lower electronic states. rev-vdW-DF2's also tested for a magnet, and the other methods have spin only where it found one. In a bond or a structure the slab's atoms are marked (s) and the layer's (l), and z is from the slab's highest atom under the layer alone. Atoms count as bonded within 1.22 times the sum of their covalent radii plus 0.1 Å, and hollows of different stacking aren't told apart. Wavenumbers are with the slab held still, so by the reduced mass the stretch of a bond to one of its atoms is too low, by up to about half where that atom is much the lighter. The layer is held still too, so the stretch of a heavy atom's bond to one of its light atoms can be several times too low. The layer's copies are spectators, and whatever the equation names is added to them. Every structure has that same count, which stay whole on the slab but are arranged anew, and its energy is taken against the layer alone, as its own search arranged it, which needn't be the lowest way. What is added can squeeze the spectators into the rest of a small cell, which can cost more than on a wide face at this coverage. Only a metal atom that is added, bare or in a complex, may bond to spectators, and not if one of its ligands is their like. Any other bond to one counts as another species, and so as another step. Whether such a layer would form, or last at a process's temperature, isn't tested here.", "the_layer_alone_in_rev-vdW-DF2": {"copies_by_their_bonds": {"N to 2 Mo": 3, "H to 1 Mo; N to 2 Mo": 2}}, "known_errors": ["Against 9 binding energies of H, O and small molecules on Ru, Rh and Ir, derived from measurements, the mean absolute error was 0.33 eV (29% of the mean size) in rev-vdW-DF2, 0.49 (43%) in r²SCAN+rVV10, 0.33 (29%) in optB88-vdW and 0.29 (25%) in RPBE. In rev-vdW-DF2, all of them were too strong. RPBE's error is mostly that of NH₃ and two alkanes, which it binds too weakly or not at all. In rev-vdW-DF2, 7 differences between them of over 0.2 eV (0.61 on average) were 25% off, and 100% had the right sign. So rev-vdW-DF2 missed our pass mark (0.2 eV and 25%, with differences under 50% off and 85% right in sign). Trends between faces are barely tested. No measured case had a halogen, a precursor or a large ligand, or was on Mo or a compound.", "That check is of clean faces. Among spectators only two values were checked, water's binding among O on Ru and CO's barrier to burning among O on Rh (with 0.44 of a layer, against the measured 0.5), and the mean absolute error was 0.18 eV (20% of the mean size) in rev-vdW-DF2, 0.33 (37%) in r²SCAN+rVV10, 0.18 (21%) in optB88-vdW and 0.27 (30%) in RPBE. These are too few for a pass.", "A lower arrangement may exist. A fragment that is no step's reactant has seldom had such a start.", "Of 161 random states and tops on covered faces, a search twice as long from another seed found one lower by over 0.1 eV for 29 (18%), by 1.12 eV at most, and only a higher one for 25. It found one for 1 of the 2 that had none.", "In 14 random cases with no spin in the narrower cells, VASP's r²SCAN+rVV10 gave the saddles' heights over their two ends within 0.008 eV of this program's on average (1.0% of their mean size), and 0.04 eV at worst."], "search": "The learned potential PET-MAD relaxed 72 starts, and then 32 changes to the lowest. Some were set aside, as it bonded to a spectator (19 starts); a spectator rose out of contact with the slab (1 start). Another learned potential relaxed the lowest again. DFT relaxed 5 of the proposed structures.", "reaction": "H2O(g) → H2O*", "its_energy_eV": {"covered": {"rev-vdW-DF2": -0.25, "r²SCAN+rVV10": -0.34, "optB88-vdW": -0.3, "RPBE": 0.19, "range": "0.53 eV, 196% of their mean size (0.09 eV without RPBE)", "signs": "differ, but only by RPBE's"}, "clean": {"rev-vdW-DF2": -0.68, "r²SCAN+rVV10": -0.79, "optB88-vdW": -0.69, "RPBE": -0.29}}, "rise_from_the_clean_face_eV": {"rev-vdW-DF2": 0.43, "r²SCAN+rVV10": 0.45, "optB88-vdW": 0.39, "RPBE": 0.48, "range": "0.09 eV, 21% of their mean size (0.06 eV without RPBE)", "signs": "agree"}, "in_rev-vdW-DF2": {"bonded": "it lies clear of the slab", "bonded_on_the_clean_face": "O to 1 Mo", "bonds_to_the_slab_Å": "none, and the nearest contact is 3.13 Å", "own_bonds_Å": {"O1–H2": 0.99, "O1–H3": 0.97}, "bader_charge_e": -0.05, "bader_charges_e": {"O1": -1.1, "H2": 0.52, "H3": 0.53}, "work_function_eV": {"the_layer_alone": 3.07, "with_it": 3.23}, "wavenumbers_cm-1": "74 97 122 183 316 485 1577 3385 3715", "to_the_nearest_spectators_Å": ["H2–H(l) 2.31", "O1–H(l) 2.32", "O1–H(l) 2.55"], "structure_Å": "O1 0.00 0.00 3.49; H2 0.06 -0.16 2.52; H3 -0.26 -0.86 3.86; H(l) -1.42 -1.72 1.67; H(l) 2.27 0.31 3.13; H(l) -1.20 2.22 3.08"}, "notes": ["H2O* is bound differently on the clean face (O to 1 Mo), so the two faces' values are of unlike states."], "run_times": ["a search for a fragment's layers with the learned potential PET-MAD (136 atoms): 2,316 s on 16 vCPUs (AMD EPYC).", "anneals by molecular dynamics, and relaxations with a learned potential, and not DFT (109 atoms): 113 s on one shared H100.", "relaxations with a learned potential, and not DFT, 2 runs (109 to 112 atoms): 2 s each on one shared H100.", "rev-vdW-DF2 relaxation of a slab in our DFT code, 9 runs (109 to 112 atoms): 74 to 366 s each on 16 vCPUs (AMD EPYC, Intel Xeon).", "rev-vdW-DF2 single point on a slab in our DFT code, with a search for lower electronic states, 3 runs (109 to 112 atoms): 50 to 617 s each on 16 vCPUs (AMD EPYC, Intel Xeon).", "a search for a fragment's poses with the learned potential PET-MAD (67 atoms): 46 s on 16 vCPUs (AMD EPYC).", "a search for a fragment's poses among spectators with the learned potential PET-MAD (112 atoms): 835 s on 16 vCPUs (AMD EPYC).", "r²SCAN+rVV10 single point on a slab in our DFT code, with a search for lower electronic states, 2 runs (109 to 112 atoms): 133 to 237 s each on 16 vCPUs (AMD EPYC, Intel Xeon).", "optB88-vdW single point on a slab in our DFT code, with a search for lower electronic states, 2 runs (109 to 112 atoms): 53 to 179 s each on 16 vCPUs (AMD EPYC, Intel Xeon).", "RPBE single point on a slab in our DFT code, with a search for lower electronic states, 2 runs (109 to 112 atoms): 45 to 59 s each on 16 vCPUs (AMD EPYC).", "rev-vdW-DF2 force constants of an adsorbate by finite differences in our DFT code (112 atoms): 798 s on 16 vCPUs (Intel Xeon)."]}